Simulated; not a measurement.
{"reaction": "[Mo(NMe2)5]2 → 2 Mo(NMe2)5", "what": "Splitting the dimer of pentakis(dimethylamido)molybdenum, in the gas", "ligands": {"NMe2": "dimethylamido"}, "about": "Each species is calculated as one uncharged molecule in vacuum, in its lowest form found, whatever its form in a real solid, liquid or vapour. Molecules are chosen to fill series, and some have never been made.", "series": ["Splitting the dimer of M(NMe2)5, in the gas", "Splitting the dimer of MoZ5, in the gas"], "method": {"program": "The DFT code, in Gaussian basis sets, with all electrons and scalar relativity (X2C).", "structures": "Shapes, conformers and spins were searched with the learned potential OrbMol-v2. The lowest few of each spin were then relaxed in PBE0-D3(BJ), which also gave the harmonic vibrations. That used x2c-TZVPPall on C and H, and the energies' basis on other atoms.", "energies": "Single points on those structures, each with a search for lower electronic states, in x2c-TZVPPall (quadruple zeta from K on) with added diffuse functions, and with no counterpoise correction. Open shells are unrestricted, and so is a singlet where that lowers it. Each species has the spin that is lowest in ωB97M-V, which is the main method. ωB97M(2) is a double hybrid. Its second-order term can fail badly for a partly filled d shell, above all in the first row.", "thermal_terms": "An ideal gas at 1 bar, of rigid rotors with PBE0-D3(BJ)'s unscaled harmonic vibrations. The entropy of modes under about 100 cm⁻¹ is damped by Grimme's formula. Only one conformer counts, so entropies and free energies of floppy molecules are rough. All the methods share these terms, and the spin–orbit shift.", "charges_and_bond_orders": "Intrinsic charges and spin populations come from the DFT code's own form of intrinsic atomic orbitals, and bond orders are Wiberg–Mayer indices in similar orbitals.", "spin_orbit_coupling": "Its shift is that of self-consistent two-component PBE0, in a triple-zeta basis with spin–orbit core potentials on heavy atoms. A light degenerate radical has its first-order lowering instead, and a free F, Cl or Br atom has its hydride's shift plus that lowering (an atom's from the DFT code's built-in PBE atom)."}, "check_against_measurements": "This reaction counts as unchecked, as the check had too few cases like it. On 20 measured enthalpies of splitting dimers (halides of Li, Na, K, Al, Ga, In, Sn and Fe, and Al2Me6), ωB97M-V is off by a mean of 5 kJ/mol (3.1%), and passes the marks that were set beforehand.", "check_of_the_search": "Of 139 random reactions that were searched again, with 2.5 times the effort and other random starts, 0 of 263 species and 2 of 32 saddles came out over 4 kJ/mol lower. The largest fall in a barrier was 41 kJ/mol (13%). The reaction enthalpies moved by a mean of 0.1 kJ/mol (0.04%). That leaves out 1 whose repeat hadn't ended.", "doubts": ["Some of these results are doubtful; see the notes after them."], "products_less_reactants": {"enthalpy_at_298_K_kJ_per_mol": {"ωB97M-V": 37.7, "PBE0-D3(BJ)": 32.2, "r²SCAN-D4": 24.9, "ωB97M(2)": 26.3}, "agreement": "The 4 values agree on its sign. They span 13 kJ/mol, or 34% of ωB97M-V's.", "its_parts_kJ_per_mol": {"ωB97M-V electronic energy": 43.0, "spin–orbit shift": 0.1, "PBE0-D3(BJ) zero-point energy": -2.4, "heating to 298 K": -3.1}, "PBE0-D3(BJ)_entropy_at_298_K_J_per_mol_K": 199, "ωB97M-V_Gibbs_energy_at_1_bar_kJ_per_mol": {"298 K": -22, "500 K": -66, "700 K": -111}, "D3(BJ)_dispersion's_part_of_PBE0's_value_kJ_per_mol": 43.2}, "ceilings_on_the_rate": {"method": "A rough ceiling, as no path was searched: the equilibrium constant, times the rate at which the two products would rejoin if every collision of hard spheres 5 Å across did so, and at most kT/h. A barrier to rejoining, a change of spin or the need to line up makes the real rate lower, perhaps by powers of ten. It's the forward rate alone, in the high-pressure limit, so a small molecule at a reactor's pressure can be far slower, and a surface far faster. The rates aren't checked against measurements, and an error of 10 kJ/mol changes one 8-fold at 300 °C. The methods share their entropies, whose error can be tenfold too, and isn't in the spread.", "200 °C": "In every method it's at the cap that kT/h sets, 10^13.0 per s, so the energies don't limit it.", "300 °C": "In every method it's at the cap that kT/h sets, 10^13.1 per s, so the energies don't limit it.", "400 °C": "In every method it's at the cap that kT/h sets, 10^13.1 per s, so the energies don't limit it."}, "species": [{"species": "[Mo(NMe2)5]2", "name": "pentakis(dimethylamido)molybdenum dimer", "formula": "C20H60Mo2N10", "spin": "triplet", "⟨S²⟩_in_ωB97M-V": 2.008, "spins_tried": ["singlet", "triplet"], "electronic_energies_of_other_low_spins_over_this_one_kJ_per_mol": {"broken-symmetry singlet (a mixture of spins, with ⟨S²⟩ = 1.01 in ωB97M-V)": {"ωB97M-V": 0.0, "PBE0-D3(BJ)": 0.0, "r²SCAN-D4": 0.0, "ωB97M(2)": 0.0}}, "starts_relaxed": {"by the learned potential": 178, "by DFT, until clearly higher": 7}, "in_PBE0-D3(BJ)": {"bonds_to_the_centre": [{"ligand": "NMe2", "count": 4, "distances_Å": {"Mo–N": 2.019}, "bond_order": 0.85, "relaxed_force_constant_N_per_m": 203, "ligand's_intrinsic_charge_e": -0.3}, {"ligand": "NMe2", "count": 4, "distances_Å": {"Mo–N": 1.983}, "bond_order": 0.89, "relaxed_force_constant_N_per_m": 262, "ligand's_intrinsic_charge_e": -0.29}, {"ligand": "NMe2", "count": 2, "distances_Å": {"Mo–N": 1.959}, "bond_order": 0.97, "relaxed_force_constant_N_per_m": 281, "ligand's_intrinsic_charge_e": -0.24}], "angles_degrees": {"N–Mo–N": [88, 89, 90, 92, 113, 114, 134, 176]}, "distance_between_the_centres_Å": 6.316, "bond_order_between_the_centres": 0.0, "centre's_charge_e": {"intrinsic": 1.42, "Bader": 2.24}, "centre's_intrinsic_spin_population": 0.88, "dipole_moment_D": 0.02, "highest_filled_level_eV": -4.43, "orbital_gap_eV": 2.81, "zero_point_energy_kJ_per_mol": 2159.8, "entropy_at_298_K_J_per_mol_K": 1134, "strongest_harmonic_infrared_bands_[cm⁻¹,km/mol]": [[981, 1042], [995, 469], [2960, 945], [2973, 1058], [2978, 571]], "atoms_Å": "Mo 0.000 0.000 0.000; C -0.198 2.032 -2.302; N 0.292 0.756 -1.849; C 0.812 0.019 -2.974; H -0.932 1.922 -3.113; H 0.613 2.655 -2.709; H -0.669 2.584 -1.489; H 0.051 -0.069 -3.762; H 1.680 0.520 -3.431; H 1.105 -0.986 -2.682; C -2.306 -1.980 -0.093; N -1.732 -0.757 -0.601; C -2.565 -0.240 -1.657; H -3.313 -1.823 0.319; H -1.684 -2.417 0.684; H -2.405 -2.713 -0.906; H -3.603 -0.123 -1.318; H -2.225 0.731 -1.998; H -2.586 -0.922 -2.521; C 0.551 -1.181 2.807; N -0.412 -0.675 1.863; C -1.686 -0.519 2.517; H 0.293 -2.190 3.166; H 1.548 -1.211 2.373; H 0.595 -0.535 3.697; H -2.076 -1.484 2.874; H -2.420 -0.088 1.839; H -1.617 0.127 3.405; C 1.481 2.656 0.167; N 0.537 1.748 0.777; C 0.137 2.285 2.056; H 2.326 2.827 0.848; H 1.033 3.638 -0.040; H 1.873 2.254 -0.764; H 0.994 2.354 2.741; H -0.264 3.302 1.942; H -0.628 1.677 2.524; C 2.782 -0.882 -0.755; N 1.506 -1.238 -0.186; C 1.498 -2.614 0.242; H 3.058 -1.541 -1.591; H 3.574 -0.972 0.001; H 2.778 0.145 -1.116; H 0.552 -2.875 0.710; H 2.307 -2.829 0.955; H 1.645 -3.280 -0.620; Mo -5.721 2.473 -1.025; C -5.509 0.448 1.280; N -6.004 1.723 0.827; C -6.523 2.458 1.953; H -4.775 0.561 2.091; H -6.318 -0.178 1.687; H -5.037 -0.102 0.467; H -5.761 2.548 2.740; H -7.389 1.957 2.412; H -6.818 3.464 1.662; C -3.407 4.449 -0.959; N -3.987 3.235 -0.435; C -3.153 2.730 0.627; H -2.404 4.280 -1.375; H -4.031 4.882 -1.736; H -3.298 5.189 -0.154; H -2.118 2.597 0.284; H -3.500 1.768 0.987; H -3.122 3.426 1.478; C -6.288 3.654 -3.826; N -5.318 3.143 -2.892; C -4.051 2.981 -3.557; H -6.028 4.661 -4.187; H -7.280 3.689 -3.382; H -6.344 3.009 -4.716; H -3.659 3.944 -3.918; H -3.312 2.546 -2.886; H -4.132 2.335 -4.445; C -7.205 -0.182 -1.173; N -6.265 0.724 -1.795; C -5.874 0.180 -3.073; H -8.053 -0.359 -1.848; H -6.753 -1.163 -0.964; H -7.591 0.224 -0.243; H -6.735 0.106 -3.752; H -5.470 -0.836 -2.957; H -5.113 0.786 -3.551; C -8.500 3.357 -0.258; N -7.226 3.712 -0.832; C -7.212 5.090 -1.251; H -8.770 4.014 0.582; H -9.296 3.453 -1.010; H -8.498 2.330 0.099; H -6.266 5.347 -1.723; H -8.022 5.315 -1.959; H -7.349 5.752 -0.384"}}, {"species": "Mo(NMe2)5", "name": "pentakis(dimethylamido)molybdenum", "formula": "C10H30MoN5", "spin": "doublet", "⟨S²⟩_in_ωB97M-V": 0.757, "starts_relaxed": {"by the learned potential": 40, "by DFT, until clearly higher": 1}, "in_PBE0-D3(BJ)": {"bonds_to_the_centre": [{"ligand": "NMe2", "count": 4, "distances_Å": {"Mo–N": 2.004}, "bond_order": 0.84, "relaxed_force_constant_N_per_m": 250, "ligand's_intrinsic_charge_e": -0.29}, {"ligand": "NMe2", "count": 1, "distances_Å": {"Mo–N": 1.948}, "bond_order": 1.01, "relaxed_force_constant_N_per_m": 304, "ligand's_intrinsic_charge_e": -0.21}], "angles_degrees": {"N–Mo–N": [88, 89, 95, 107, 146, 170]}, "centre's_charge_e": {"intrinsic": 1.41, "Bader": 2.23}, "centre's_intrinsic_spin_population": 0.93, "dipole_moment_D": 0.29, "highest_filled_level_eV": -4.56, "orbital_gap_eV": 3.06, "zero_point_energy_kJ_per_mol": 1078.7, "entropy_at_298_K_J_per_mol_K": 666, "strongest_harmonic_infrared_bands_[cm⁻¹,km/mol]": [[975, 314], [988, 457], [2971, 744], [2976, 445], [3008, 334]], "atoms_Å": "Mo 0.000 0.000 0.000; C -1.821 -2.329 0.998; N -0.532 -1.840 0.590; C 0.470 -2.863 0.765; H -1.786 -2.736 2.020; H -2.172 -3.148 0.350; H -2.562 -1.533 0.983; H 1.454 -2.503 0.455; H 0.241 -3.760 0.173; H 0.546 -3.192 1.812; C -2.369 1.819 0.228; N -1.823 0.608 -0.323; C -2.770 -0.106 -1.137; H -1.613 2.369 0.785; H -3.196 1.593 0.916; H -2.771 2.481 -0.554; H -3.045 0.487 -2.020; H -2.350 -1.048 -1.486; H -3.699 -0.324 -0.590; C 0.356 -2.112 -2.212; N 0.678 -0.788 -1.724; C 1.552 -0.170 -2.695; H 1.239 -2.768 -2.246; H -0.406 -2.587 -1.602; H -0.024 -2.046 -3.240; H 2.518 -0.693 -2.763; H 1.739 0.869 -2.456; H 1.102 -0.213 -3.697; C 2.264 1.947 -0.282; N 0.859 1.731 -0.531; C 0.305 2.841 -1.258; H 2.695 1.111 0.272; H 2.436 2.860 0.305; H 2.835 2.065 -1.214; H -0.721 2.638 -1.555; H 0.884 3.047 -2.170; H 0.322 3.769 -0.664; C 0.814 1.722 2.420; N 0.435 0.417 1.921; C 0.431 -0.490 3.046; H 1.849 1.738 2.792; H 0.171 1.996 3.267; H 0.708 2.486 1.656; H -0.194 -0.091 3.857; H 0.043 -1.462 2.770; H 1.440 -0.622 3.463"}}], "notes_on_the_results": {"doubts": ["In ωB97M-V the broken-symmetry singlet (a mixture of spins, with ⟨S²⟩ = 1.01 in ωB97M-V) of [Mo(NMe2)5]2 is only 0 kJ/mol higher, which is too little to be sure of its spin."], "remarks": ["The lowest dimer found is a loose pair, with no bonded bridge."]}, "run_times": ["search over shapes, conformers and spins, with the learned potential OrbMol-v2, 2 runs (46 to 92 atoms): 768 to 8,385 s each on 4 vCPUs (AMD EPYC).", "PBE0-D3(BJ) relaxations and vibrations, in the DFT code (92 atoms): 1,830 s on one H200.", "single points in four functionals, with PBE0's charges and bond orders, in the DFT code (92 atoms): 159 s on one H200.", "single points in four functionals, with PBE0's charges and bond orders, in the DFT code (92 atoms): 202 s on one H100.", "PBE0-D3(BJ) relaxations and vibrations, in the DFT code (46 atoms): 7,811 s on 16 vCPUs (AMD EPYC).", "single points in four functionals, with PBE0's charges and bond orders, in the DFT code (46 atoms): 701 s on 16 vCPUs (AMD EPYC).", "PBE0 single points without and with spin–orbit coupling, in the DFT code (92 atoms): 1,673 s on 32 vCPUs (AMD EPYC).", "PBE0 single points without and with spin–orbit coupling, in the DFT code (46 atoms): 352 s on 16 vCPUs (AMD EPYC)."]}